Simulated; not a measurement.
{"formula": "Mn2Fe", "space_group": "I4/mmm", "property": "altermagnetism and spin splitting", "method": {"name": "r²SCAN", "program": "dft", "known_error": "Its classing of a given order agreed with a second analysis for all 137 antiferromagnets in our tests, so it is as sure as the calculated order and structure."}, "notes": ["In the calculated order, spins are parallel out to 2.67 Å, and opposed in all of the Mn–Mn pairs at 2.75 Å and in none of the Fe–Fe pairs at 3.77 Å. The real crystal's pattern can be another.", "The remaining notes are on the crystal's structure and ground state.", "r²SCAN puts the magnetic metals Cr, Fe and Co too low in energy beside many of their compounds, so one that has been made can seem unstable, most of all where that element is among its competing phases.", "r²SCAN can give a metal moments that are too large, or that the real one lacks, and can choose the wrong order.", "r²SCAN's large moments on Mn made several metals' volumes over 5% too large in our tests."], "values": {"is_altermagnet": false, "largest_spin_moment_within_a_sphere_μB": 3.62}, "structure": {"cell": {"a": 2.666, "c": 11.543}, "sites": [["Mn", "4e", 0, 0, 0.3366], ["Fe", "2a", 0, 0, 0]], "relaxed_in": "r²SCAN", "starting_structure": "a calculated one from the Alexandria database"}, "ground_state": {"method": "r²SCAN", "program": "dft", "energy_above_hull_meV_per_atom": 84, "magnetic_order": "antiferromagnetic"}, "notes_on_the_results": {"notes": ["It isn't an altermagnet, since a translation takes one spin's atoms to the other's, which makes the two spins' bands the same at every k-point. None of the orders that were searched is one.", "The remaining notes are on the crystal's structure and ground state.", "Another structure of this formula, one from Alexandria in space group I4/mmm too but with its atoms arranged differently, lies 33 meV per atom below the crystal."]}}